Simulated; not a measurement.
{"property": "formation energy and charge levels of a defect in a 2D semiconductor or insulator", "host": "monolayer WSe₂ (2H) under 2% biaxial tension", "formula": "WSe2", "defect": "an adatom of Au", "symbol": "Au_ad", "series": ["Adatoms on monolayer WSe₂ under 2% biaxial tension, with what is put in changing", "Au_ad in monolayer WSe₂, with the biaxial strain changing"], "method": "Plane-wave PAW DFT in our DFT code, on a free-standing monolayer that repeats only in its plane, with no symmetry and no vibrations. r²SCAN+rVV10 made 91 rough relaxations in a cell of 48 sites at one k-point, from different sites, remade bonds, random moves and net spins, and from the lowest neutral shapes among 120 relaxations in the learned potential PET-MAD and in another. r²SCAN+rVV10 relaxed the lowest few at each charge in the main cell of 108 sites at Γ, and HSE06, which has no dispersion here, relaxed the lowest few of those, and each charge's shape at the next. r²SCAN+rVV10 also tried HSE06's lowest. rev-vdW-DF2 relaxed only r²SCAN+rVV10's lowest, or failing that HSE06's. Each of these three functionals has its own lattice, which is strained and held. Forces were brought under 0.025 eV/Å. The charges from −2 to +2 were tried. The screened hybrid is a single point on HSE06's structure. It is r²SCAN with a share of exact exchange that follows the sheet's calculated screening, from 6% at short range to 100% at long range. Spin–orbit coupling is only in the values that name it, which are single points with any moment along the normal. Each listed charge's lowest state in the main cell was tested by our DFT code's search for lower electronic states. A charged cell is corrected to a lone defect by our own form of the dielectric-slab correction (after Komsa and others, Phys. Rev. X 4, 031044), with r²SCAN+rVV10's static polarisabilities and the far atoms' potentials.", "lab_check_and_known_error": "This kind missed its lab check for levels, sites and ionisation energies, and passed it for the type of doping. The levels were measured by tunnelling in Mo and W dichalcogenides on substrates, while these sheets are free, and are themselves uncertain by 0.1 to 0.35 eV. With spin–orbit shifts added, HSE06's one-electron levels missed 21 measured depths by 0.30 eV on average (14% of the gap, against a mark of 10%), mostly by being shallower, and ordered 87% of clearly different pairs rightly. Its charge transition levels missed 12 by 0.29 eV (15%), the screened hybrid's by 0.27 (14%), and both ordered only 55% rightly. HSE06 had the measured type of doping in 24 of 26 cases, and the site, shape or spin in 10 of 14, some of them measured on thicker crystals, and two hosts' ionisation energies missed by 3% on average. Before doubtful measurements were set aside those were 25 of 29, 10 of 15 and, for three hosts, 6%. No formation energy was checked against a measurement. In r²SCAN+rVV10, and mostly in Mo and W dichalcogenides, a cell about twice as large moved formation energies and levels by 0.02 eV on average (under 1% of the mean energy or gap), though a shallow carrier's can move by 0.2. In that functional VASP repeated 49 formation energies to 0.02 eV on average (0.7% of their mean size), and 99 levels to under 0.01 eV (0.3% of the gap). In 59 cases from across this kind, a search with three times the starts found an HSE06 state that was over 0.1 eV lower (4% of a typical gap) at 10 of 195 charges, by up to 0.85 eV, though at none in a Mo or W dichalcogenide.", "definitions": "A defect counts as named while its guests stay near their sites and no other atom leaves its own by most of a bond. Other defects of the same atoms, such as swaps, weren't searched in full. Charge transition levels are thermodynamic, between the lowest shapes and spins found at each charge, and include the weakly screened energy of charging a sheet in vacuum. Of the band gaps, only the screened hybrid's and G₀W₀'s have that energy too, so a level just beyond another method's edge (a negative depth) can be inside a free sheet's gap. The screened hybrid's depths can be a few tenths of an eV too large, as its gap is mostly wider than G₀W₀'s and lacks spin–orbit coupling. A substrate or a dielectric would narrow the gap, and make donors and acceptors shallower. A carrier spreads over the cell if its mean weight on the outer half of the atoms is over 60% of that on all. A charge that is only such a carrier isn't counted, and a method that doesn't hold a charge has no value for its levels. A defect that is positive at mid-gap acts as a donor, and one that is negative as an acceptor, while a neutral one may still be a deep trap. There two charges are given where a level lies within 0.1 eV, and a neutral defect's spread carrier counts as given up. The screening length is 2π times the in-plane polarisability. One-electron levels are Kohn–Sham eigenvalues above that method's valence band, aligned by the far atoms with no charge correction. They're among the ten bands on either side of the last filled one, less those that spread over the cell. Without spin or spin–orbit coupling each holds two electrons. HSE06's solid reservoirs have r²SCAN+rVV10's cells, which are scaled to its own minimum unless they hold layers, chains or molecules. In a limit that is rich in one of the host's elements, the monolayer sets the other's, and no further compound is considered. A method in which the monolayer is unstable against its elements has no such limits. Heights count from the bent sheet, and nearest atoms are in Å from the defect's middle, with z along the normal. Moments are Hirshfeld's. A small v is a vacancy.", "notes": ["Au_ad(+1) is counted, in r²SCAN+rVV10 and the runs that start from it, with another shape. There: One Au lies 1.88 Å beyond the sheet's outer plane of atoms, in a hollow, with 3 Se at 2.70 (×2) and 2.72 Å.", "Au_ad(0) ended with another shape in rev-vdW-DF2 than it started with.", "At the charge +2, r²SCAN+rVV10 didn't hold a further hole at the defect.", "At the charge -2, r²SCAN+rVV10 didn't hold a further electron at the defect.", "In HSE06 the charge -1 is stable over less than 0.15 eV, which is within the method's error."], "host_values": {"lattice_constants_Å": {"HSE06": [3.353], "r²SCAN+rVV10": [3.365], "rev-vdW-DF2": [3.37]}, "bonds_in_HSE06_Å": {"W–Se": [2.54]}, "band_gap_eV": {"HSE06": 1.79, "screened hybrid": 2.29, "r²SCAN+rVV10": 1.46, "rev-vdW-DF2": 1.37, "r²SCAN+rVV10 with spin–orbit coupling": 1.17}, "valence_band_from_the_vacuum_eV": {"HSE06": -5.56, "screened hybrid": -5.84, "r²SCAN+rVV10": -5.44, "rev-vdW-DF2": -5.41, "r²SCAN+rVV10 with spin–orbit coupling": -5.17}, "static_screening_length_in_r²SCAN+rVV10_Å": 45.5, "formation_energy_eV_per_formula_unit": {"HSE06": -1.91, "r²SCAN+rVV10": -1.59, "rev-vdW-DF2": -1.45}}, "formation_energy_when_neutral_eV": {"from fcc Au": {"HSE06": 2.49, "r²SCAN+rVV10": 2.86, "rev-vdW-DF2": 2.49}}, "energy_released_as_the_free_neutral_atom_joins_the_sheet_eV": {"HSE06": 0.42, "r²SCAN+rVV10": 0.96, "rev-vdW-DF2": 0.88}, "charge_with_the_Fermi_level_at_mid_gap": {"HSE06": "0", "screened hybrid": "0", "r²SCAN+rVV10": "0", "rev-vdW-DF2": "0"}, "charges_stable_within_the_gap": {"HSE06": [1, 0, -1], "screened hybrid": [1, 0, -1]}, "charge_transition_levels": [{"transition": "(+1/0)", "caution": "Some of these results are doubtful; see the notes after them.", "from_the_vacuum_eV": {"HSE06": -5.3, "screened hybrid": -5.38, "r²SCAN+rVV10": -5.35, "rev-vdW-DF2": -5.41, "r²SCAN+rVV10 with spin–orbit coupling": -5.32}, "above_the_valence_band_eV": {"HSE06": 0.26, "screened hybrid": 0.47, "r²SCAN+rVV10": 0.09, "rev-vdW-DF2": -0.01, "r²SCAN+rVV10 with spin–orbit coupling": -0.15}, "below_the_conduction_band_eV": {"HSE06": 1.54, "screened hybrid": 1.82, "r²SCAN+rVV10": 1.36, "rev-vdW-DF2": 1.37, "r²SCAN+rVV10 with spin–orbit coupling": 1.32}, "notes_on_the_results": {"caution": ["At the charge +1, r²SCAN+rVV10 has another shape or spin than HSE06, and rev-vdW-DF2 starts from that."]}}, {"transition": "(0/-1)", "from_the_vacuum_eV": {"HSE06": -3.81, "screened hybrid": -3.91, "r²SCAN+rVV10": -4.0, "rev-vdW-DF2": -4.22, "r²SCAN+rVV10 with spin–orbit coupling": -4.01}, "above_the_valence_band_eV": {"HSE06": 1.75, "screened hybrid": 1.94, "r²SCAN+rVV10": 1.43, "rev-vdW-DF2": 1.18, "r²SCAN+rVV10 with spin–orbit coupling": 1.16}, "below_the_conduction_band_eV": {"HSE06": 0.04, "screened hybrid": 0.35, "r²SCAN+rVV10": 0.02, "rev-vdW-DF2": 0.18, "r²SCAN+rVV10 with spin–orbit coupling": 0.0}}], "agreement_of_the_methods": "HSE06, r²SCAN+rVV10 and rev-vdW-DF2 agree on the sign of the formation energy from the elements, and span 0.37 eV, or 13% of the largest. HSE06, screened hybrid, r²SCAN+rVV10 and rev-vdW-DF2 agree on its charge at mid-gap. From the vacuum, the 4 functionals' (+1/0) levels span 0.11 eV, or 6% of HSE06's gap. From the vacuum, the 4 functionals' (0/-1) levels span 0.41 eV, or 23% of HSE06's gap.", "states": [{"charge": 1, "method": "HSE06", "net_spin_μB": 0, "structure": "One Au lies 2.27 Å beyond the sheet's outer plane of atoms, in line with a site of Se along the normal, with 1 Se at 2.38 Å.", "Bader_charges_e": ["Au +0.21"], "one_electron_levels_in_the_gap_eV": {"HSE06": ["0.75: empty, 59% on Au, 24% on Se, 17% on W"], "r²SCAN+rVV10 with spin–orbit coupling": ["0.25 (×2): empty"]}, "charge_correction_eV": 0.85, "nearest_atoms": ["Au 0.00 0.00 3.91", "Se -0.01 0.00 1.53", "Se 3.36 0.00 1.65", "Se 1.67 2.93 1.65", "Se 1.68 -2.92 1.65", "Se -1.70 -2.92 1.65", "Se -1.70 2.93 1.65", "Se -3.39 0.00 1.65"], "next_states_found": [{"higher_by_eV": {"HSE06": 0.0}, "net_spin_μB": 0, "structure": "One Au lies 1.93 Å beyond the sheet's outer plane of atoms, in a hollow, with 3 Se at 2.73 (×2) and 2.75 Å."}]}, {"charge": 0, "method": "HSE06", "net_spin_μB": 1, "structure": "One Au lies 2.38 Å beyond the sheet's outer plane of atoms, leaning from its nearest atom, with 1 Se at 2.58 Å.", "largest_moments_μB": ["Au 0.67", "W 0.09", "Se 0.08"], "Bader_charges_e": ["Au -0.12"], "one_electron_levels_in_the_gap_eV": {"HSE06": ["0.56: up, filled, 57% on Au, 23% on Se, 20% on W", "1.65: down, empty, 47% on Au, 27% on Se, 26% on W"], "r²SCAN+rVV10 with spin–orbit coupling": ["0.20: filled", "0.91: empty"]}, "nearest_atoms": ["Au 0.00 0.00 4.03", "Se -0.82 0.48 1.63", "Se 2.52 0.48 1.65", "Se 0.84 -2.43 1.65", "Se 0.84 3.39 1.64", "Se -2.51 -2.42 1.64"], "next_states_found": [{"higher_by_eV": {"HSE06": 0.01}, "net_spin_μB": 1, "structure": "One Au lies 2.22 Å beyond the sheet's outer plane of atoms, in a hollow, with 3 Se at 2.92 and 2.95 (×2) Å."}]}, {"charge": -1, "method": "HSE06", "net_spin_μB": 0, "structure": "One Au lies 2.29 Å beyond the sheet's outer plane of atoms, in a hollow, with 3 Se at 2.96 Å.", "Bader_charges_e": ["Au -0.43"], "one_electron_levels_in_the_gap_eV": {"HSE06": ["1.28: filled, 51% on Au, 25% on Se, 25% on W"], "r²SCAN+rVV10 with spin–orbit coupling": ["0.80 (×2): filled"]}, "charge_correction_eV": 0.85, "nearest_atoms": ["Au 0.00 0.00 3.95", "Se 0.00 -1.92 1.70", "Se -1.66 0.97 1.70", "Se 1.67 0.97 1.70", "W -1.66 -0.95 0.04", "W 1.67 -0.95 0.04", "W 0.00 1.93 0.04"], "next_states_found": [{"higher_by_eV": {"HSE06": 0.13}, "net_spin_μB": 0, "structure": "One Au lies 2.38 Å beyond the sheet's outer plane of atoms, in line with a site of W along the normal, with 3 Se at 3.01 (×2) and 3.05 Å."}]}], "lowest_neutral_shapes_of_the_search": [{"method": "r²SCAN+rVV10, roughly, in the small cell", "above_the_lowest_eV": 0.0, "net_spin_μB": 1, "structure": "One Au lies 2.20 Å beyond the sheet's outer plane of atoms, leaning from its nearest atom, with 1 Se at 2.54 Å."}, {"method": "r²SCAN+rVV10, roughly, in the small cell", "above_the_lowest_eV": 0.0, "net_spin_μB": 1, "structure": "One Au lies 2.10 Å beyond the sheet's outer plane of atoms, with 3 Se at 2.67 and 2.96 (×2) Å."}, {"method": "r²SCAN+rVV10, roughly, in the small cell", "above_the_lowest_eV": 0.02, "net_spin_μB": 1, "structure": "One Au lies 2.37 Å beyond the sheet's outer plane of atoms, leaning from its nearest atom, with 1 Se at 2.47 Å."}], "run_times": ["r²SCAN+rVV10 single point in our DFT code (48 atoms): 22 s on 4 vCPUs (AMD EPYC).", "r²SCAN+rVV10 rough relaxations of the search, up to eight in turn, in our DFT code, 17 runs (49 atoms): 75 to 19,747 s each on 4 vCPUs (AMD EPYC, Intel Xeon).", "relaxations with a learned potential, and not DFT (49 atoms): 9 s on one shared H100.", "relaxations with the learned potential PET-MAD, and not DFT (49 atoms): 86 s on 16 vCPUs (AMD EPYC).", "r²SCAN+rVV10 single point in our DFT code, 5 runs (108 to 109 atoms): 34 to 153 s each on 16 vCPUs (AMD EPYC, Intel Xeon).", "r²SCAN+rVV10 relaxation in our DFT code, 12 runs (109 atoms): 70 to 6,834 s each on 16 vCPUs (AMD EPYC, AMD EPYC 9755, Intel Xeon).", "HSE06 single point in our DFT code (108 atoms): 14 s on one H200.", "HSE06 relaxation in our DFT code, 11 runs (109 atoms): 13 to 43 s each on one H100.", "HSE06 search for a lower electronic state in our DFT code, 5 runs (109 atoms): 43 to 59 s each on one H100.", "r²SCAN+rVV10 search for a lower electronic state in our DFT code, 4 runs (109 atoms): 288 to 1,208 s each on 16 vCPUs (AMD EPYC, Intel Xeon, Intel Xeon 6975P-C).", "screened hybrid single point in our DFT code (108 atoms): 32 s on one H200.", "screened hybrid single point with a search for a lower electronic state in our DFT code, 3 runs (109 atoms): 47 to 91 s each on one H100.", "rev-vdW-DF2 single point in our DFT code (108 atoms): 33 s on 16 vCPUs (AMD EPYC).", "rev-vdW-DF2 relaxation with a search for a lower electronic state in our DFT code, 3 runs (109 atoms): 138 to 388 s each on 16 vCPUs (AMD EPYC, Intel Xeon).", "r²SCAN+rVV10 spin–orbit single point in our DFT code (108 atoms): 16 s on one H200.", "r²SCAN+rVV10 spin–orbit single point with a search for a lower electronic state in our DFT code, 3 runs (109 atoms): 21 to 43 s each on one H100."]}